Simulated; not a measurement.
{"formula": "Si2TeSe3", "space_group": "Cm", "property": "Bader charges", "method": {"name": "r²SCAN+rVV10, with Bader's analysis of the density", "program": "our DFT code", "known_error": "In our tests on over 100 crystals, our DFT code's and VASP's mean charges of an element differed by 0.01 e in the median, and by about 0.3 e at most, in perchlorates, where our DFT code's match a calculation with all the electrons."}, "notes": ["A Bader charge is not an oxidation state: in a salt it's usually smaller, and in an alloy it also counts how the atoms share the space.", "Our own script averages the atoms' charges, and gives any maximum of the density on a bond between two like atoms of a non-metal or metalloid to those atoms.", "The values leave out spin–orbit coupling.", "The remaining notes are on the crystal's structure and ground state.", "The gap in r²SCAN+rVV10 is typically 20 to 30% too narrow, by our tests."], "structure": {"cell": {"a": 11.356, "b": 5.985, "c": 6.254, "beta": 122.02}, "sites": [["Si", "4b", 0, 0.2455, 0], ["Te", "2a", 0.3642, 0, 0.6309], ["Se", "2a", 0.1269, 0, 0.9208], ["Se", "2a", 0.6197, 0, 0.3191], ["Se", "2a", 0.88, 0, 0.0957]], "relaxed_in": "r²SCAN+rVV10", "starting_structure": "a calculated one from the Open Quantum Materials Database"}, "values": {"mean_charges_e": {"Si": 1.9, "Te": -0.45, "Se": -1.12}, "mean_basin_volumes_Å3": {"Si": 10.2, "Te": 44.1, "Se": 38.6}}, "ground_state": {"method": "r²SCAN+rVV10", "program": "our DFT code", "energy_above_hull_meV_per_atom": 30, "magnetic_order": "none"}, "run_times": {"this_property": ["Our DFT code, r²SCAN+rVV10 single point with Bader charges (6 atoms, 240 k-points): 27 s on 4 vCPUs (AMD EPYC)."]}}